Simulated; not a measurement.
{"formula": "Ba5Pb3", "space_group": "I4/mcm", "property": "orbital make-up of the electronic states", "method": {"name": "r²SCAN, with Löwdin's projections of the states", "program": "our DFT code", "known_error": "In our tests on 61 crystals, our DFT code and VASP agreed within 0.05 eV on a centre and 1 point on a share nine times in ten, but another choice of orbitals often changes a share by 10 to 60% of itself, and typically moves a centre by 0.1 eV, or by 0.3 for an early metal's d and 0.7 for a metal's p."}, "notes": ["Our DFT code projects the states on free atoms' orbitals, made orthogonal by Löwdin's method, and our own script averages over energy, so counts and shares are approximate.", "A shell's centre is the mean energy of the middle 80% of its filled states, over all its element's atoms, and its marks are the means around their 10% and 90% points. Its count includes its share of the bonds, so a formally empty shell has one too.", "Energies are from the Fermi level, and states are counted down to −17 eV. A shell may have gaps between its marks, so its centre is a mean and needn't be a level. Weight in a distant band can pull a mark far out, and the centre too.", "Densities of states are of both spins, and are converged to about 5%, except beside narrow peaks and in dips. Those at the Fermi level are averaged over about 0.1 eV, so beside a steep edge they take in its tail.", "The rest of the states lies in shells that aren't named, such as most elements' outer s, or in no orbital, as between the atoms. Most metals' empty p shells aren't projected on, so their neighbours' counts and shares take in part of that weight.", "The empty d shell of Ba is projected on for the shares, and not for the counts.", "The d shell of Ba is wide enough to take in part of the neighbours' states, so its weight at the Fermi level can be too high.", "These states are calculated without spin–orbit coupling, which would split Ba 5p and Pb 6p."], "caution": "The crystal's structure or ground state is in some doubt; see the notes after the results.", "structure": {"cell": {"a": 9.151, "c": 17.33}, "sites": [["Ba", "4c", 0, 0, 0], ["Ba", "16l", 0.1785, 0.6785, 0.1414], ["Pb", "4a", 0, 0, 0.25], ["Pb", "8h", 0.3811, 0.8811, 0]], "relaxed_in": "r²SCAN", "starting_structure": "a calculated one from the Materials Project"}, "values": {"filled_shells": {"Ba 5p": {"electrons_per_atom": 6.0, "centre_eV": -14.32, "lower_mark_eV": -14.6, "upper_mark_eV": -14.1}, "Pb 6s": {"electrons_per_atom": 1.8, "centre_eV": -7.88, "lower_mark_eV": -8.8, "upper_mark_eV": -7.1}, "Pb 6p": {"electrons_per_atom": 4.1, "centre_eV": -1.04, "lower_mark_eV": -2.9, "upper_mark_eV": -0.4}}, "states_at_the_fermi_level_per_eV_per_atom": 0.21, "mean_states_per_eV_per_atom_in_ranges_from_the_fermi_level": {"−1.5 to 0 eV": 0.97, "−0.3 to 0 eV": 0.23, "0 to 0.3 eV": 0.37, "0 to 1.5 eV": 0.92}, "shares_at_the_fermi_level_percent": {"Ba 5d": 44, "Pb 6p": 37, "Pb 6s": 2, "the rest": 18}, "states_at_the_fermi_level_per_eV_per_atom_of_its_element": {"Ba 5d": 0.15, "Pb 6s": 0.009, "Pb 6p": 0.21}}, "ground_state": {"method": "r²SCAN", "program": "our DFT code", "energy_above_hull_meV_per_atom": 20, "magnetic_order": "none"}, "notes_on_the_results": {"notes": ["Within 1.5 eV of the Fermi level the density of states, per eV and atom and averaged over about 0.1 eV, is highest (1.73) at +1.20 eV. Within 1.5 eV of the Fermi level it is lowest (0.18) at −0.05 eV.", "The remaining notes are on the crystal's structure and ground state.", "Only estimates put some other structures of this formula higher, so one may still be lower. They rest partly on a stored DFT result in our DFT code's r²SCAN+rVV10, shifted by a fit to the scale of our DFT code's r²SCAN, and partly on a structure that a learned potential relaxed, and DFT didn't.", "Spin–orbit coupling takes the ground state's density of states at the Fermi level from 0.21 to 0.33 per eV per atom."]}, "run_times": {"this_property": ["Our DFT code, r²SCAN single point with density of states, 2 runs (16 atoms, 5×5×5 k-mesh, 8×8×8 k-mesh for the density of states): 45 to 55 s each on 16 vCPUs (AMD EPYC).", "Of these, the runs added for the analysis of the shells (methods run: r²SCAN) used 15 vCPU-minutes.", "Of these, the runs added for the analysis of the Fermi level (methods run: r²SCAN) used 12 vCPU-minutes.", "A calculation may also rest on runs that weren't added for it."]}}